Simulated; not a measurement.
{"formula": "C4H4CuN4O6", "space_group": "Pmna", "property": "Bader charges", "method": {"name": "r²SCAN+rVV10, with Bader's analysis of the density", "program": "our DFT code", "known_error": "In our tests on over 100 crystals, our DFT code's and VASP's mean charges of an element differed by 0.01 e in the median, and by about 0.3 e at most, in perchlorates, where our DFT code's match a calculation with all the electrons."}, "notes": ["Sites are numbered by element in the order of the structure's list, and are given only where an element's atoms differ by 0.05 e or more.", "A Bader charge is not an oxidation state: in a salt it's usually smaller, and in an alloy it also counts how the atoms share the space.", "Our own script averages the atoms' charges, and gives any maximum of the density on a bond between two like atoms of a non-metal or metalloid to those atoms.", "The remaining notes are on the crystal's structure and ground state.", "Without a U, the gap in r²SCAN+rVV10 of a compound with moments on an open d shell can be several times too narrow.", "r²SCAN+rVV10 can choose the wrong magnetic order, or give one to a crystal that really has none."], "structure": {"cell": {"a": 6.624, "b": 5.085, "c": 11.557}, "sites": [["Cu", "2a", 0, 0, 0], ["C", "8i", 0.1045, 0.1731, 0.4357], ["O", "4h", 0, 0.0137, 0.8272], ["O", "4h", 0, 0.3309, 0.7015], ["O", "4h", 0, 0.4194, 0.886], ["N", "4e", 0.2941, 0, 0], ["N", "4h", 0, 0.2625, 0.8032], ["H", "8i", 0.19, 0.3102, 0.3836]], "relaxed_in": "r²SCAN+rVV10", "starting_structure": "a measured one from the Crystallography Open Database"}, "values": {"mean_charges_e": {"Cu": 1.19, "C": 0.58, "O": -0.55, "N": -0.21, "H": 0.16}, "charges_of_unlike_sites_e": {"O1": -0.58, "O2": -0.52, "O3": -0.54, "N1": -1.31, "N2": 0.88}, "mean_basin_volumes_Å3": {"Cu": 10.4, "C": 9.1, "O": 15.1, "N": 8.8, "H": 5.4}}, "ground_state": {"method": "r²SCAN+rVV10", "program": "our DFT code", "energy_above_hull_meV_per_atom": 595, "magnetic_order": "antiferromagnetic"}, "run_times": {"this_property": ["Our DFT code, r²SCAN+rVV10 single point with Bader charges (76 atoms, 60 k-points, spin-polarised): 2.4 min on 16 vCPUs (AMD EPYC)."]}}